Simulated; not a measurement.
{"formula": "GaPBr", "space_group": "R-3m", "property": "orbital make-up of the electronic states", "method": {"name": "r²SCAN+rVV10, with Löwdin's projections of the states", "program": "our DFT code", "known_error": "In our tests on 61 crystals, our DFT code and VASP agreed within 0.05 eV on a centre and 1 point on a share nine times in ten, but another choice of orbitals often changes a share by 10 to 60% of itself, and typically moves a centre by 0.1 eV, or by 0.3 for an early metal's d and 0.7 for a metal's p."}, "notes": ["Our DFT code projects the states on free atoms' orbitals, made orthogonal by Löwdin's method, and our own script averages over energy, so counts and shares are approximate.", "A shell's centre is the mean energy of the middle 80% of its filled states, over all its element's atoms, and its marks are the means around their 10% and 90% points. Its count includes its share of the bonds, so a formally empty shell has one too.", "Energies are from the valence-band top, and states are counted down to −17 eV. A shell may have gaps between its marks, so its centre is a mean and needn't be a level. Weight in a distant band can pull a mark far out, and the centre too.", "The shares of the highest filled and the lowest empty state are means over any states that are degenerate with them. Those within 0.3 eV can differ, since a flatter band nearby can outweigh that state.", "The rest of the states lies in shells that aren't named, such as most elements' outer s, or in no orbital, as between the atoms.", "These states are calculated without spin–orbit coupling, which would split Br 4p."], "caution": "The crystal's structure or ground state is in some doubt; see the notes after the results.", "values": {"filled_shells": {"Ga 4s": {"electrons_per_atom": 1.0, "centre_eV": -7.69, "lower_mark_eV": -13.6, "upper_mark_eV": -4.2}, "Ga 4p": {"electrons_per_atom": 1.8, "centre_eV": null, "lower_mark_eV": null, "upper_mark_eV": -1.9}, "P 3p": {"electrons_per_atom": 3.6, "centre_eV": null, "lower_mark_eV": null, "upper_mark_eV": -1.4}, "Br 4p": {"electrons_per_atom": 5.3, "centre_eV": -2.04, "lower_mark_eV": -4.2, "upper_mark_eV": -0.8}}, "shares_within_0.3_eV_of_the_valence_band_top_percent": {"P 3p": 46, "Br 4p": 45, "Ga 4p": 7, "the rest": 2}, "shares_within_0.3_eV_of_the_conduction_band_bottom_percent": {"Ga 4p": 27, "Ga 4s": 24, "P 3p": 12, "the rest": 37}, "shares_of_the_highest_filled_state_percent": {"P 3p": 53, "Br 4p": 38, "Ga 4p": 8, "the rest": 2}, "shares_of_the_lowest_empty_state_percent": {"Ga 4p": 27, "Ga 4s": 26, "P 3p": 8, "the rest": 39}}, "structure": {"cell": {"a": 3.898, "c": 33.94}, "sites": [["Ga", "6c", 0, 0, 0.2225], ["P", "6c", 0, 0, 0.4676], ["Br", "6c", 0, 0, 0.2894]], "relaxed_in": "r²SCAN+rVV10", "starting_structure": "a calculated one from the Alexandria database"}, "ground_state": {"method": "r²SCAN+rVV10", "program": "our DFT code", "energy_above_hull_meV_per_atom": 27, "magnetic_order": "none"}, "notes_on_the_results": {"notes": ["Part of Ga 4p lies far down, among the s bands, which pull its lower mark down to −13.6 eV, and can pull its centre too, which comes out at −5.56 eV, so neither is given as a value.", "Part of P 3p lies far down, among the s bands, which pull its lower mark down to −8.1 eV, and can pull its centre too, which comes out at −4.06 eV, so neither is given as a value.", "The remaining notes are on the crystal's structure and ground state.", "The crystal's relaxation began in space group C2/m with 6 atoms in the primitive cell, and ended within 0.03 Å of the higher symmetry of space group R-3m.", "At its size, the gap in r²SCAN+rVV10 is typically 20 to 40% too narrow, by our tests, and can be under half the real one."]}, "run_times": {"this_property": ["Our DFT code, r²SCAN+rVV10 single point with density of states (6 atoms, 192 k-points, 1,445-point k-mesh for the density of states): 14 s on 16 vCPUs (Intel Xeon)."]}}